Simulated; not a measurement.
{"formula": "CoNi14Rh", "space_group": "Amm2", "property": "Bader charges", "method": {"name": "r²SCAN, with Bader's analysis of the density", "program": "our DFT code", "known_error": "In our tests on over 100 crystals, our DFT code's and VASP's mean charges of an element differed by 0.01 e in the median, and by about 0.3 e at most, in perchlorates, where our DFT code's match a calculation with all the electrons."}, "notes": ["Sites are numbered by element in the order of the structure's list, and are given only where an element's atoms differ by 0.05 e or more.", "A Bader charge is not an oxidation state: in a salt it's usually smaller, and in an alloy it also counts how the atoms share the space.", "Our own script averages the atoms' charges, and gives any maximum of the density on a bond between two like atoms of a non-metal or metalloid to those atoms.", "Electrons between the atoms, as in an electride, count as an atom's unless the density has a maximum there.", "The remaining notes are on the crystal's structure and ground state.", "r²SCAN puts the magnetic metals Cr, Fe and Co too low in energy beside many of their compounds, so one that has been made can seem unstable, most of all where that element is among its competing phases.", "r²SCAN can give a metal moments that are too large, or that the real one lacks, and can choose the wrong order."], "caution": "The crystal's structure or ground state is in some doubt; see the notes after the results.", "values": {"mean_charges_e": {"Co": 0.26, "Ni": 0.01, "Rh": -0.38}, "charges_of_unlike_sites_e": {"Ni1": -0.04, "Ni2": -0.01, "Ni3": 0.02, "Ni4": 0.05, "Ni5": 0.0, "Ni6": -0.01, "Ni7": 0.01}, "mean_basin_volumes_Å3": {"Co": 10.2, "Ni": 10.6, "Rh": 14.0}}, "structure": {"cell": {"a": 8.115, "b": 4.954, "c": 8.614}, "sites": [["Co", "2a", 0, 0, 0], ["Ni", "2b", 0.5, 0, 0.1678], ["Ni", "2b", 0.5, 0, 0.6688], ["Ni", "4c", 0.249, 0, 0.8343], ["Ni", "4c", 0.2539, 0, 0.3326], ["Ni", "4d", 0, 0.2488, 0.2481], ["Ni", "4e", 0.5, 0.2495, 0.9175], ["Ni", "8f", 0.2529, 0.247, 0.0843], ["Rh", "2a", 0, 0, 0.4983]], "relaxed_in": "r²SCAN", "starting_structure": "a calculated one from the Alexandria database"}, "ground_state": {"method": "r²SCAN", "program": "our DFT code", "energy_above_hull_meV_per_atom": 23, "magnetic_order": "ferromagnetic"}, "notes_on_the_results": {"notes": ["The remaining notes are on the crystal's structure and ground state.", "The ground state leaves out spin–orbit coupling, which is strong on Rh, and can change or remove the moments, and with them the order and any gap."]}, "run_times": {"this_property": ["Our DFT code, r²SCAN single point with Bader charges (16 atoms, 1,296 k-points, spin-polarised): 13 min on 16 vCPUs (Intel Xeon)."]}}